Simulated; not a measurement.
{"formula": "ZnNiF6", "space_group": "R-3", "property": "relaxed structure and formation energy", "method": {"name": "r²SCAN+U (U = 2.4 eV on Ni)", "program": "dft", "known_error": "On oxides and halides with a U in our tests, it missed measured formation enthalpies by 0.03 eV per atom and volumes by 1% on average. Its competing phases and elements may have used any of our builds. Put on one zero, their energies agreed within 0.13 meV per atom in nine of ten, but about one magnetic run in fifty ended in another state."}, "notes": ["A learned potential took the relaxation's first steps, and DFT finished it. No distortion of lower symmetry was looked for, except any that an order of spins or orbitals brings, so the crystal may be unstable against one.", "The hull is built from a list of measured and predicted phases of these elements, in the same method. Most of those were relaxed by a learned potential and then loosely by DFT, which in a few left the potential's cell as it was.", "The energies of the metals with a U, and of O₂, F₂ and Cl₂, each have a shift that is fitted to measured formation enthalpies.", "In our tests on fluorides of Cr and Co, the method favoured the metal's higher valence by about 0.2 eV per metal atom, which bears on the energy above the hull.", "The formation energy is relative to hcp Zn, Ni's fitted energy and F₂'s fitted energy.", "Our list of phases has no other structure of this formula, so none was compared.", "The relaxed crystal is itself among the listed phases, one from the Materials Project.", "In a compound of low-spin Fe, Co or Ni without moments, the gap in r²SCAN+U can be too wide as well as too narrow."], "structure": {"cell": {"a": 4.839, "c": 13.084}, "sites": [["Zn", "3a", 0, 0, 0], ["Ni", "3b", 0, 0, 0.5], ["F", "18f", 0.0175, 0.3087, 0.5788]], "relaxed_in": "r²SCAN+U (U = 2.4 eV on Ni)", "before_relaxation": {"source": "a calculated one from the Materials Project", "space_group": "R-3", "cell": {"a": 4.85, "c": 13.097}, "sites": [["Zn", "3a", 0, 0, 0], ["Ni", "3b", 0, 0, 0.5], ["F", "18f", 0.0184, 0.3093, 0.579]]}}, "values": {"formation_energy_eV_per_atom": -1.962, "energy_above_hull_meV_per_atom": 0, "band_gap_eV": 2.1, "gap_is_direct": true, "least_direct_gap_eV": 2.1, "density_g_per_cm3": 4.47, "volume_Å3_per_atom": 11.05, "magnetic_order": "none", "dimensions_of_bonding": 3, "is_polar": false, "nearest_neighbours_Å": {"Ni–F": 1.78, "Zn–F": 2.0}, "neighbours": {"Zn": "6 F at 2.00 Å [ZnF₆ octahedron]", "Ni": "6 F at 1.78 Å [NiF₆ octahedron]", "F": "1 Ni at 1.78 Å and 1 Zn at 2.00 Å (Ni–F–Zn 139°)"}, "shortest_distances_of_other_pairs_Å": {"Zn–Ni": 3.54}, "lowest_mixture_of_other_formulas": [{"formula": "NiF3", "space_group": "R-3", "share_of_atoms": 0.5, "formation_energy_eV_per_atom": -1.849, "structure_is_from": "the Materials Project"}, {"formula": "ZnF2", "space_group": "P4_2/mnm", "share_of_atoms": 0.375, "formation_energy_eV_per_atom": -2.605, "structure_is_from": "the Materials Project"}, {"formula": "F2", "share_of_atoms": 0.125}], "energy_above_that_mixture_meV_per_atom": -61}, "notes_on_the_results": {"notes": ["Through its 6 F, Zn shares corners with 6 Ni. Through its 6 F, Ni shares corners with 6 Zn.", "No lower state came from starting with parallel spins.", "Occupations of the d shells' natural orbitals, out of 1 for each spin, with U = 2.4 eV on Ni: Ni, 1.00 × 3, 0.46 × 2 in both spins.", "A run that starts from free atoms' orbitals, with high parallel spins, ends instead in a metal with moments of 1.7 μB. That lies 142 meV per atom above the lowest state that a search of the orbitals finds, with both on a starting guess that a learned potential had relaxed and DFT hadn't.", "The band gap is direct, at the zone-boundary point k = (0, 0.5, 1). Here k is in the reciprocal axes of the conventional cell."]}, "run_times": {"relaxation_and_ground_state": ["r²SCAN+U single point, 12 runs (8 atoms): from 8 s (100 k-points, spin-polarised) to 27 s (98 k-points, spin-polarised) on 4 vCPUs (AMD EPYC), summing to 3.3 min.", "r²SCAN+U search for the lowest filling of the orbitals, 2 runs (8 atoms, 3×3×3 k-mesh, spin-polarised, light settings): 13 to 29 s each on 4 vCPUs (AMD EPYC).", "r²SCAN+U relaxation (8 atoms, 100 k-points, 7 steps): 10 s on 4 vCPUs (AMD EPYC).", "r²SCAN+U single point with band energies, 3 runs (8 atoms, 448 k-points): from 10 s (bands at 15 k-points) to 13 s (bands at 38 k-points) on 4 vCPUs (AMD EPYC), summing to 36 s.", "Together these used 19 vCPU-minutes."]}}